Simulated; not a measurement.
{"formula": "C18H26N4O10S2", "space_group": "P-1", "property": "spin–orbit splittings at the band edges", "method": {"name": "r²SCAN with spin–orbit coupling", "program": "dft", "known_error": "In our tests on 11 semiconductors with no atom heavier than tellurium, r²SCAN's split-off energies were typically 5% under the measured ones (in Carrier and Wei, arXiv:cond-mat/0403409), while its gaps are usually too narrow, and its spin splittings have had only one test against measurement (Sakano et al., arXiv:1205.3005)."}, "notes": ["The bands, and so the gap, were made self-consistent with spin–orbit coupling, with no atom moved.", "The crystal has an inversion, which with time reversal keeps every level twofold, so no band's spins are split.", "Coordinates of k are in the reciprocal axes of the conventional cell.", "The remaining notes are on the crystal's structure and ground state.", "In a crystal of molecules, the gap in r²SCAN+rVV10 was typically 35 to 45% narrower than by G₀W₀ in our tests."], "structure": {"cell": {"a": 6.974, "b": 8.607, "c": 9.415, "alpha": 80.2, "beta": 88.1, "gamma": 71.31}, "sites": [["C", "2i", 0.0663, 0.3346, 0.4815], ["C", "2i", 0.1212, 0.6595, 1.0037], ["C", "2i", 0.1336, 0.5685, 0.5546], ["C", "2i", 0.1491, 0.5559, 0.1343], ["C", "2i", 0.1988, 0.4026, 0.5352], ["C", "2i", 0.2205, 0.5999, 0.8813], ["C", "2i", 0.2733, 0.6438, 0.6169], ["C", "2i", 0.2758, 0.3894, 0.1475], ["C", "2i", 0.3689, 0.3351, 0.0273], ["H", "2i", 0.0233, 0.7875, 0.9902], ["H", "2i", 0.0724, 0.6026, 0.2279], ["H", "2i", 0.1188, 0.2049, 0.4677], ["H", "2i", 0.0956, 0.8135, 0.7451], ["H", "2i", 0.1257, 0.0784, 0.7573], ["H", "2i", 0.2513, 0.044, 0.9009], ["H", "2i", 0.28, 0.7543, 0.5433], ["H", "2i", 0.2988, 0.3045, 0.2487], ["H", "2i", 0.3533, 0.3259, 0.5642], ["H", "2i", 0.4233, 0.389, 0.8149], ["H", "2i", 0.4274, 0.5568, 0.6308], ["H", "2i", 0.4682, 0.21, 0.0247], ["H", "2i", 0.4467, 0.0344, 0.7244], ["O", "2i", 0.0817, 0.972, 0.3063], ["O", "2i", 0.2446, 0.0923, 0.799], ["O", "2i", 0.2793, 0.9745, 0.0879], ["O", "2i", 0.3753, 0.7343, 0.2794], ["O", "2i", 0.4111, -0.0028, 0.3179], ["N", "2i", 0.2018, 0.6986, 0.7532], ["N", "2i", 0.3406, 0.4389, 0.8985], ["S", "2i", 0.2813, 0.9143, 0.2426]], "relaxed_in": "r²SCAN+rVV10", "starting_structure": "a measured one from the Crystallography Open Database"}, "values": {"r²SCAN_gap_without_the_coupling_eV": 3.2, "r²SCAN_gap_with_the_coupling_eV": 3.2, "valence_top_at": "zone-boundary point k = (0, 0.5, 0)", "conduction_bottom_at": "zone-boundary point k = (0, 0.5, 0.5)", "valence_spin_splitting_meV": 0, "valence_spin_splitting_coefficient_α_eV_Å": 0, "conduction_spin_splitting_meV": 0, "conduction_spin_splitting_coefficient_α_eV_Å": 0}, "ground_state": {"method": "r²SCAN+rVV10", "program": "dft", "energy_above_hull_meV_per_atom": 157, "magnetic_order": "none"}, "notes_on_the_results": {"notes": ["Without the coupling, neither edge is a threefold level that lies clear of the other bands, so no split-off energy is given.", "The remaining notes are on the crystal's structure and ground state.", "Its volume ends 8% smaller than in the measured structure from which it began. The calculation leaves out thermal and zero-point expansion."]}, "run_times": {"this_property": ["r²SCAN single point, 2 runs (60 atoms): 5 s (24 k-points) and 24 s (80 k-points) on 16 vCPUs.", "r²SCAN single point with band energies, 3 runs (60 atoms, 24 k-points): from 8 s (bands at 29 k-points) to 41 s (bands at 84 k-points) on 16 vCPUs, summing to 68 s.", "r²SCAN+SOC single point with band energies (60 atoms, 24 k-points, with a search for the band edges over many further k-points): 23 s on 16 vCPUs (AMD EPYC).", "Together these used 32 vCPU-minutes."]}}